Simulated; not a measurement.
{"formula": "Ni3Sn2Se2", "space_group": "R-3m", "property": "plasma frequency and Fermi velocity", "method": {"name": "r²SCAN", "program": "The DFT code and BoltzTraP2 26.3.1", "known_error": "In our tests on 28 metals, its plasma frequencies missed the measured ones by 13% in the median and were mostly too high, most of all in the magnets Fe and FeSn, at 1.7 and 2.6 times the measured."}, "notes": ["BoltzTraP2 interpolated the bands from 489 irreducible k-points. The sums over the Fermi surface are at 300 K, without spin–orbit coupling. The plasma frequency is Drude's, unscreened. All electrons are taken to have one mean free path λ, which isn't calculated. Correlations that make electrons heavier are left out."], "structure": {"cell": {"a": 5.536, "c": 13.756}, "sites": [["Ni", "9d", 0.5, 0, 0.5], ["Sn", "3a", 0, 0, 0], ["Sn", "3b", 0, 0, 0.5], ["Se", "6c", 0, 0, 0.2848]], "relaxed_in": "r²SCAN", "starting_structure": "a calculated one from the Open Quantum Materials Database"}, "values": {"plasma_frequency_eV": 3.43, "rms_fermi_velocity_1e5_m_per_s": 3.89, "resistivity_times_mean_free_path_1e-16_ohm_m2": 17.9, "lowest_plasma_frequency_eV": 2.61, "highest_plasma_frequency_eV": 3.77, "resistivity_times_mean_free_path_along_best_axis_1e-16_ohm_m2": 14.8, "resistivity_times_mean_free_path_along_worst_axis_1e-16_ohm_m2": 30.0}, "ground_state": {"method": "r²SCAN", "program": "dft", "energy_above_hull_meV_per_atom": 67, "magnetic_order": "none"}, "notes_on_the_results": {"notes": ["The plasma frequency is 3.77 eV in the ab plane and 2.61 along c, with a root mean square of 3.43. On their own k-mesh, these sums have 0.52 states per eV and atom at the Fermi level.", "The resistivity times λ is 14.8 × 10⁻¹⁶ Ω m² in the ab plane and 30.0 along c, with a harmonic mean of 17.9."]}, "run_times": {"this_property": ["r²SCAN single point with band energies, 2 runs (7 atoms, 7×7×7 k-mesh): 17 s (bands at 85 k-points) and 18 s (bands at 189 k-points) on 4 vCPUs (AMD EPYC).", "r²SCAN single point with band energies, 3 runs (7 atoms, 7×7×7 k-mesh): from 11 s (bands at 489 k-points) to 15 s (bands at 320 k-points) on 16 vCPUs (AMD EPYC), summing to 38 s.", "BoltzTraP2, band interpolation and Boltzmann transport, 3 runs (7 atoms, 5 bands): from 8 s (189 irreducible k-points) to 9 s (85 irreducible k-points) on 4 vCPUs (AMD EPYC), summing to 25 s.", "Together these used 14 vCPU-minutes."]}}